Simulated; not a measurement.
{"formula": "Rb3KCu2F9", "space_group": "P-3m1", "property": "refractive index and optical absorption", "method": {"name": "r²SCAN by independent particles, moved to HSE06's gap, without excitons, local fields, phonons or spin–orbit coupling", "program": "dft", "known_error": "We have no test on magnets, and in our tests on 54 other crystals with direct gaps over 1.2 eV, it missed the refractive index measured below the gap by 3% on average."}, "notes": ["In a magnet one shift for all transitions is crude, and those within an ion's own shell, which colour many such crystals, are missing. Its magnetic order, with its orbitals, has less symmetry than the given structure, and so adds to any difference between polarisations. Domains, or warmth, would average that part out.", "HSE06 can hold up moments and open a false gap in a compound of more than divalent copper that is really a metal.", "The onsets share the error of HSE06's gap. In our tests on 44 magnetic insulators of 3d metals, HSE06 missed the measured gap, mostly an edge of absorption, by 0.7 eV on average, and was usually too wide.", "The remaining notes are on the crystal's structure and ground state.", "r²SCAN can choose the wrong magnetic order, or give one to a crystal that really has none."], "caution": "Some of these results are doubtful; see the notes after them.", "structure": {"cell": {"a": 5.946, "c": 7.593}, "sites": [["Rb", "1a", 0, 0, 0], ["Rb", "2d", "1/3", "2/3", 0.3311], ["K", "1b", 0, 0, 0.5], ["Cu", "2d", "1/3", "2/3", 0.8552], ["F", "3e", 0.5, 0, 0], ["F", "6i", 0.1829, 0.8171, 0.7099]], "relaxed_in": "r²SCAN", "starting_structure": "a calculated one from the Alexandria database"}, "values": {"refractive_index_at_long_wavelengths": 2.18, "electronic_permittivity": 5.24, "refractive_index_at_589_nm": 1.22, "refractive_index_at_589_nm_by_polarisation": {"across c": 1.4, "along c": 1.45}, "birefringence_at_long_wavelengths": 1.481, "birefringence_at_589_nm": 1.678, "abbe_number": null, "onset_of_direct_absorption_at_1_per_μm_eV": 1.0, "onset_above_band_gap_eV": 0.03, "onset_of_direct_absorption_at_10_per_μm_eV": 1.0, "direct_absorption_at_589_nm_per_μm": 5.3, "efficiency_of_an_ideal_solar_cell_0.5_μm_thick_by_direct_absorption_percent": 17.0}, "ground_state": {"method": "r²SCAN", "program": "dft", "energy_above_hull_meV_per_atom": 29, "magnetic_order": "antiferromagnetic"}, "notes_on_the_results": {"notes": ["Every transition is moved up by 0.39 eV, which makes the least direct gap 1.00 eV, as in HSE06. The band gap in HSE06 is 0.97 eV, and without phonons nothing is absorbed between the two.", "The transition across r²SCAN's least direct gap is weak: its Kane energy 2|p|²/m is 0.20 eV, as a mean over polarisations (0.22 across c and 0.18 along c). No transition at that point up to 3.0 eV higher has a mean Kane energy of 1 eV. But absorption is strong just above that gap, so the transition across the least direct gap doesn't describe the edge.", "Some polarisation reaches 1 per μm at 1.00 eV, but from 1.38 to 1.99 eV none does, and only at 2.02 eV do they all. In between, the strongest absorption falls back to 0.00 per μm, at 1.54 eV.", "Up to 8 eV, the mean ε₂, smoothed by 0.1 eV, has 5 peaks, of which the lowest in energy and the most prominent are 16 at 1.0 eV, 0.76 at 2.3 eV, 2.6 at 2.9 eV and 2.2 at 5.4 eV.", "Light of 589 nm lies above the direct gap, so the index there is the real part of a complex one, which we haven't tested and which can change fast with the wavelength. The mean index rises by 0.3196 from 656 to 486 nm, for an Abbe number of 0.7, which doesn't count, since the crystal absorbs at or near those wavelengths.", "The mean indices, the absorption, its onsets and the efficiency are from n and k averaged over the three principal polarisations, whose permittivities are the eigenvalues of the complex tensor. The electronic permittivity is the mean of those eigenvalues in the static limit, and so needn't be the mean index squared. At 589 nm the three polarisations have indices of 0.11, 1.74 and 1.79, and coefficients 4πk/λ of 11, 3.5 and 1.7 per μm. The calculated state has less symmetry than the space group, so the principal polarisations aren't those that the space group singles out, and this spectrum is that of one domain. A figure across c is from ε averaged over that plane. The onsets that are given for single polarisations are for linear ones, which needn't be these. Where the polarisations differ much, a real film or powder can be far from their mean, depending on its grains' size and orientation. For the first polarisation, ε₁ is negative, and a flat face would reflect 70% of the light, so the coefficient says how fast light dies away inside the crystal, and not how much of a beam is absorbed. Strong transitions at lower photon energies push at least one polarisation's ε₁ near or below zero there. Local fields and those transitions' lifetimes would move and weaken that resonance, so the values at this wavelength are only rough.", "Sunlight (AM1.5G) offers 50.0 mA/cm² above the band gap of 0.97 eV, of which a film 500 nm thick on a mirror, with no reflection at its front, absorbs 27.8. With only the radiative loss of a perfect absorber with that gap, a film's efficiency would be 17.0%.", "At photon energies where a polarisation has a negative ε₁ and an ε₂ under 0.05, it reflects light and hardly absorbs it, so its k counts as zero in the absorption, the onsets and the efficiency. That holds for a uniform film, and for these smeared lines, which have no far tails. Lines with tails could absorb much of that light, and so could a film of very fine grains, unless all three ε₁ are negative. Counting that k would raise the efficiency from 17.0 to 29.4%. Part of the solar current comes from photon energies at which a polarisation has a negative ε₁, and a flat face would reflect over 90% of its light. Leaving those k out would lower the efficiency from 17.0 to 11.1%.", "The order of its spins splits polarisations that the given structure makes alike, so the spread of the onsets is unsure, and the birefringence may owe something to that order.", "The remaining notes are on the crystal's structure and ground state.", "In its magnetic order, a distortion strains the crystal by up to 2.0% and shifts atoms by up to 0.05 Å, which is averaged out in the structure that is given.", "Without a U, the gap in r²SCAN of a compound with moments on an open d shell can be several times too narrow."]}, "run_times": {"this_property": ["HSE06 single point with band energies (30 atoms, 24 k-points, bands at 5 k-points, spin-polarised): 2.6 min on 16 vCPUs (Intel Xeon).", "PBEsol+U single point (30 atoms, 9 k-points, spin-polarised): 16 s on 4 vCPUs (Intel Xeon).", "HSE06 single point (30 atoms, 24 k-points, spin-polarised): 2.2 min on 16 vCPUs (Intel Xeon).", "r²SCAN single point with independent-particle optics (30 atoms, 80 k-points, 20-point k-mesh for the optics, 233 bands, k·p interpolation between the k-points, spin-polarised): 1.8 min on 16 vCPUs (Intel Xeon).", "r²SCAN single point with independent-particle optics (30 atoms, 80 k-points, 1 k-point for the optics, 40 empty bands, spin-polarised): 90 s on 16 vCPUs (Intel Xeon).", "Together these used 2.2 vCPU-hours."]}}